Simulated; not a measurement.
{"formula": "EuMgNiH4", "space_group": "P2_13", "property": "refractive index and optical absorption", "method": {"name": "r²SCAN by independent particles, moved to HSE06's gap, without excitons, local fields, phonons or spin–orbit coupling", "program": "dft", "known_error": "We have no test on magnets, and in our tests on 54 other crystals with direct gaps over 1.2 eV, it missed the refractive index measured below the gap by 3% on average."}, "notes": ["The onsets share the error of HSE06's gap. In our tests on three rock-salt chalcogenides of divalent europium, HSE06's gap was 1 to 1.5 eV narrower than the measured one, and we have no test on its other compounds.", "Coordinates of k are in the reciprocal axes of the conventional cell.", "The remaining notes are on the crystal's structure and ground state.", "r²SCAN can make the volume of a compound of divalent Eu 5% too small.", "r²SCAN puts europium's filled 4f states too high, so the real gap may be much wider than r²SCAN's.", "r²SCAN can choose the wrong magnetic order, or give one to a crystal that really has none."], "caution": "Some of these results are doubtful; see the notes after them.", "values": {"refractive_index_at_long_wavelengths": 2.56, "electronic_permittivity": 6.55, "refractive_index_at_589_nm": 2.97, "abbe_number": null, "onset_of_direct_absorption_at_1_per_μm_eV": 2.37, "onset_above_band_gap_eV": 0.29, "onset_of_direct_absorption_at_10_per_μm_eV": 2.44, "direct_absorption_at_589_nm_per_μm": 0, "efficiency_of_an_ideal_solar_cell_0.5_μm_thick_by_direct_absorption_percent": 12.8}, "structure": {"cell": {"a": 6.781}, "sites": [["Eu", "4a", 0.3454, 0.3454, 0.3454], ["Mg", "4a", 0.6535, 0.6535, 0.6535], ["Ni", "4a", 0.0577, 0.0577, 0.0577], ["H", "4a", 0.9224, 0.9224, 0.9224], ["H", "12b", 0.0475, 0.5751, 0.2346]], "relaxed_in": "r²SCAN", "starting_structure": "a measured one from the Crystallography Open Database"}, "ground_state": {"method": "r²SCAN", "program": "dft", "energy_above_hull_meV_per_atom": 0, "magnetic_order": "ferromagnetic"}, "notes_on_the_results": {"notes": ["Every transition is moved up by 1.62 eV, which makes the least direct gap 2.37 eV, as in HSE06. The band gap in HSE06 is 2.08 eV, and without phonons nothing is absorbed between the two.", "The transition across r²SCAN's least direct gap, at a point near k = (0.44, 0, 0), is weak: its Kane energy 2|p|²/m is 0.16 eV, as a mean over polarisations. Several states lie at each end, and the Kane energy is summed over those at one end. The first transition at that point whose mean Kane energy is 1 eV or more lies 1.63 eV higher. But absorption is strong just above that gap, so the transition across the least direct gap doesn't describe the edge.", "Up to 9 eV, the mean ε₂, smoothed, has peaks of 6.8 at 2.6 eV and 9.3 at 4.4 eV.", "The index rises by 0.7708 from 656 to 486 nm, for an Abbe number of 2.6, which doesn't count, since the crystal absorbs at or near those wavelengths.", "Sunlight (AM1.5G) offers 12.8 mA/cm² above the band gap of 2.08 eV, of which a film 500 nm thick on a mirror, with no reflection at its front, absorbs 7.8 by direct transitions. With only the radiative loss of a perfect absorber with that gap, a film's efficiency would be 12.8%. That is as uncertain as the absorption near the edge.", "The shift exceeds the gap that it corrects, so the strength of the absorption near the edge is uncertain. Where that absorption is strong, the index is uncertain too, even at long wavelengths. In a magnet one shift for all transitions is crude, and those within an ion's own shell, which colour many such crystals, are missing. r²SCAN misplaces the f levels of Eu, so the transitions from or to them are unreliable."]}, "run_times": {"this_property": ["HSE06 single point with band energies (28 atoms, 3×3×3 k-mesh, bands at 4 k-points, spin-polarised): 76 s on 16 vCPUs (AMD EPYC).", "r²SCAN single point with independent-particle optics, 2 runs (28 atoms, 128 k-points, spin-polarised): 55 s (1 k-point for the optics, 103 empty bands) and 7.9 min (141 empty bands) on 16 vCPUs (AMD EPYC).", "Together these used 2.7 vCPU-hours."]}}